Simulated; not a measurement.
{"formula": "AgCu2TaS4", "space_group": "P-42m", "property": "Seebeck coefficient against doping and temperature", "of": {"carriers": "holes"}, "method": {"name": "Boltzmann equation at a constant relaxation time, on HSE06's bands with spin–orbit coupling, as our own script fitted them to its levels and r²SCAN's", "program": "The DFT code and BoltzTraP2 26.3.1", "known_error": "In our only tests with gaps over 1 eV in r²SCAN, on three oxides and TiCoSb, whose gaps reach 2.2 eV, it fell short of all 14 measured coefficients, typically by a third."}, "notes": ["BoltzTraP2 interpolated the bands from 146 k-points that symmetry leaves distinct, and misses further points near the edges by about 1 meV.", "Each mass is that of one parabolic band with as many holes and the same conductivity or Seebeck coefficient.", "The values without an axis are for grains of all orientations side by side.", "While one sign of carrier conducts, the coefficient depends on how the relaxation time changes with energy, and not on its length. The second set of values has scattering in proportion to the density of states, which in doped crystals missed measurements by more, nearly always falling short, and sometimes had the wrong sign.", "The highest power factor is sought among the dopings of 10¹⁷ to 10²¹ per cm³ that give the coefficient the carriers' own sign, and leave the Fermi level within 0.5 eV of the gap.", "Doping only moves the Fermi level in the static crystal's bands, which is crude at 10²¹ per cm³. Phonon drag and polarons are left out, and whether the crystal can be so doped or so heated isn't calculated.", "The remaining notes are on the crystal's structure and ground state.", "r²SCAN puts Cu's and Ag's filled d levels too high, so such a compound's gap is typically 0.6 to 1.1 eV too narrow, and can close."], "structure": {"cell": {"a": 5.536, "c": 5.982}, "sites": [["Ag", "1a", 0, 0, 0], ["Cu", "2f", 0.5, 0, 0.5], ["Ta", "1c", 0, 0, 0.5], ["S", "4n", 0.2467, 0.2467, 0.287]], "relaxed_in": "r²SCAN", "starting_structure": "a calculated one, made by putting other elements into a structure from the Materials Project or the Crystallography Open Database and relaxing it with the learned potential PET-OMat"}, "values": {"net_doping_per_cm3": [1e+18, 1e+19, 1e+20, 1e+21], "seebeck_coefficient_microvolt_per_K": {"300 K": [561, 366, 188, 62], "600 K": [669, 471, 278, 111], "900 K": [724, 526, 330, 148]}, "seebeck_coefficient_with_scattering_by_density_of_states_microvolt_per_K": {"300 K": [466, 274, 119, 33], "600 K": [587, 390, 204, 62], "900 K": [650, 452, 259, 90]}, "seebeck_coefficient_by_axis_microvolt_per_K": {"a": {"300 K": [567, 372, 194, 66], "600 K": [678, 480, 287, 122], "900 K": [737, 539, 343, 162]}, "c": {"300 K": [556, 360, 182, 56], "600 K": [659, 461, 268, 98], "900 K": [708, 510, 314, 128]}}, "conductivity_over_relaxation_time_1e18_per_ohm_m_s": {"300 K": [0.029, 0.29, 2.9, 26], "600 K": [0.028, 0.28, 2.7, 24], "900 K": [0.025, 0.25, 2.4, 22]}, "conductivity_over_relaxation_time_by_axis_1e18_per_ohm_m_s": {"a": {"300 K": [0.022, 0.22, 2.2, 21], "600 K": [0.021, 0.21, 2.1, 20], "900 K": [0.02, 0.2, 2.0, 19]}, "c": {"300 K": [0.045, 0.45, 4.4, 36], "600 K": [0.04, 0.4, 3.9, 32], "900 K": [0.034, 0.33, 3.3, 27]}}, "fermi_level_below_the_valence_band_top_eV": {"300 K": [-0.09, -0.03, 0.04, 0.19], "600 K": [-0.26, -0.14, -0.01, 0.17], "900 K": [-0.45, -0.27, -0.08, 0.14]}, "conductivity_mass_in_electron_masses": {"300 K": [0.96, 0.96, 0.97, 1.1], "600 K": [1.0, 1.0, 1.0, 1.2], "900 K": [1.1, 1.1, 1.2, 1.3]}, "seebeck_mass_in_electron_masses": {"300 K": [1.7, 1.7, 1.9, 2.1], "600 K": [1.9, 1.9, 2.0, 2.0], "900 K": [2.0, 2.0, 2.0, 2.0]}, "highest_power_factor_over_relaxation_time_1e10_W_per_m_K2_s": {"300 K": 12, "600 K": 32, "900 K": 48}, "doping_at_that_power_factor_per_cm3": {"300 K": 3e+20, "600 K": 6e+20, "900 K": 8e+20}, "seebeck_coefficient_at_that_power_factor_microvolt_per_K": {"300 K": 111, "600 K": 146, "900 K": 164}, "gap_of_these_bands_eV": 2.74}, "ground_state": {"method": "r²SCAN", "program": "dft", "energy_above_hull_meV_per_atom": 0, "magnetic_order": "none"}, "notes_on_the_results": {"notes": ["The bands are r²SCAN's, corrected by a fit to HSE06's own levels at 38 k-points. Near the edges the fit misses a point that is left out of it by about 4 meV, on average.", "The bands have a gap of 2.74 eV, against a gap of 1.96 eV in r²SCAN with spin–orbit coupling.", "Within 0.3 eV of their top, the valence bands have maxima at A (one valley), at A (one valley, 0.03 eV lower) and at A (one valley, 0.24 eV lower). Valleys with a barrier of under 15 meV between them count as one."]}, "run_times": {"this_property": ["r²SCAN+SOC single point with band energies, 3 runs (8 atoms, 48 k-points): from 10 s (bands at 20 k-points) to 36 s (bands at 114 k-points) on 16 vCPUs (AMD EPYC), summing to 59 s.", "r²SCAN+SOC single point with band energies, 3 runs (8 atoms, 48 k-points): from 14 s (bands at 5 k-points) to 22 s (bands at 17 k-points) on 4 vCPUs (AMD EPYC), summing to 56 s.", "Gaussian-process model of a hybrid's correction to the bands, 3 runs: 1 to 2 s each on 4 vCPUs (AMD EPYC), summing to 4 s.", "HSE06+SOC single point with band energies, 2 runs (8 atoms, 3×3×3 k-mesh, light settings): 69 s (bands at 14 k-points) and 1.7 min (bands at 18 k-points) on 16 vCPUs (AMD EPYC).", "BoltzTraP2, band interpolation and Boltzmann transport (8 atoms, 18 bands, 146 irreducible k-points): 7 s on 4 vCPUs (AMD EPYC).", "BoltzTraP2, band interpolation and search for valleys (8 atoms, 18 bands, 146 irreducible k-points): 3 s on 4 vCPUs (AMD EPYC).", "Together these used 67 vCPU-minutes."]}}